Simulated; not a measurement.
{"material": "amorphous SiO₂/largely crystalline HfO₂ with an oxide layer of 75% In and 25% Sr", "family": "dipole layers between amorphous silica and largely crystalline hafnia", "design": {"dopant": "In", "codopant": "Sr", "share": 25}, "added_cations_1e14_per_cm2": {"In": 5.44, "Sr": 1.81}, "method": "Learned potentials made this structure. NEP89 quenched the two films, and PET-MAD relaxed them, and then, with every mass set to 25 u, melted the middle of the stack at 5000 K, held it at 3200 K for 4.5 ps, cooled it to 1400 K in 9 ps and then to 100 K, and relaxed it. r²SCAN at 500 eV (PAW, Γ point, dipole correction) then relaxed it for up to 12 steps, towards 0.12 eV/Å. Atoms tagged 0 stayed where the potentials put them, and those tagged 2 moved as one body. The undoped stacks' and crystalline oxides' values were calculated beforehand in the DFT code, with the same PAW files. A threshold shift is the vacuum step of a blank, which is the same stack with a layer of HfO₂, less this stack's.", "check_against_measurements": "This method missed its check: for six elements, differences between mean shifts were 0.32 V off, where 0.25 was allowed and predicting no change gives 0.44. That supports a large change's direction, and not its size. The other quantities are unchecked. No measured shift was compared for In. Measured with Sr alone, in other stacks: the most negative of five caps of unknown dose (Kirsch et al., Applied Physics Letters, 2008), whose shifts were 0.25 to 0.6 V in size (Sivasubramani et al., VLSI Symposium 2007).", "limits": "There is no silicon channel, gate metal or fixed charge, and the layer was put at the interface by hand. The potentials have no explicit long-range electrostatics. PET-MAD's energies favour large dipoles more than r²SCAN's do, so it probably exaggerates differences between layers. The slab's free faces can set its gap. The melt's height is fixed by an assumed volume for each oxide, which the added thickness mostly repeats.", "note": "This is one small glass. Its step scatters from glass to glass by 0.6 to 1.2 V, depending on the layer, so only the mean of many is a prediction. A state's shares are as the DFT code divides it among the atoms, and another division would give other shares.", "zero_of_the_shifts": "The blank only adds HfO₂ to HfO₂, which should shift nothing, yet its vacuum step lies 0.26 ± 0.05 V from that of the stack with no layer, for an unknown cause. So the zero of these shifts is unsure by about that much, and those from the blank were mostly more negative than the measured ones.", "threshold_shift_of_all_cells_V": {"mean": -0.549, "standard_error": 0.076, "cells": 127, "mean_from_the_stack_with_no_layer": -0.278}, "r2SCAN": {"vacuum_step_hafnia_less_silica_eV": -0.377, "slab_gap_eV": 2.453, "highest_filled_state_shares": {"O": 0.95, "Si": 0.0, "Hf": 0.05, "In": 0.0, "Sr": 0.0}, "lowest_empty_state_shares": {"O": 0.57, "Si": 0.05, "Hf": 0.02, "In": 0.34, "Sr": 0.02}, "threshold_shift_V": -0.725, "largest_force_left_eV_per_angstrom": 0.093, "dopants": {"In": {"effective_coordination_number": 4.65, "oxygen_bond_angstrom": 2.11, "share_of_its_oxygens_on_Si": 0.45, "share_of_its_oxygens_on_Hf": 0.55}, "Sr": {"effective_coordination_number": 5.27, "oxygen_bond_angstrom": 2.537, "share_of_its_oxygens_on_Si": 0.42, "share_of_its_oxygens_on_Hf": 0.75}}, "Si_O_Si_bridges": 40, "oxygens_on_one_Si": 16, "O_O_bonds": 0}, "structure_from_the_learned_potentials": {"cell_angstrom": [10.5, 10.5, 29.0], "elements": "O Si O Si O O Si Si O Si O Si O O O O Si O O O O Si Si O O O Si O O O O O Si O O O O Si O O O O Si O O Si Si Si O O O Si O O Si O O O O O O Si Si O O O O O Si Si Si Si O O O O O Hf O Hf O Hf O O O O Hf O O O Hf O O O Hf Hf O O O O O Hf O O O Hf O O O O O Hf Hf Hf Hf Hf Hf O O Hf O O O O Hf Hf O Hf O O Hf O Hf O O O O Hf Hf Hf O O O O In O In Sr O O O In O O O O Sr In In In O O O", "tags": "1100011110000011101010000110011010101000100101000000110010011111111111001212111211112212122112111112212212221221121221222122121222221111221212111111111111111111111", "positions_angstrom": [[0.589, 10.038, 15.019], [6.545, 0.988, 10.472], [5.775, 4.204, 5.458], [0.482, 7.724, 6.101], [7.397, 4.171, 7.468], [3.046, 4.957, 11.883], [3.593, 0.638, 11.679], [3.091, 6.577, 11.936], [8.666, 3.71, 12.919], [7.151, 4.893, 6.021], [1.87, 5.605, 8.337], [2.647, 4.184, 8.347], [4.549, 8.046, 6.359], [10.038, 4.964, 7.333], [6.788, 2.296, 9.534], [6.987, 5.219, 10.268], [6.478, 6.606, 9.675], [0.224, 9.252, 5.557], [7.783, 7.589, 9.436], [6.677, 8.81, 7.472], [5.181, 1.011, 11.369], [1.114, 0.074, 6.01], [10.056, 5.0, 5.702], [2.691, 8.866, 8.262], [0.391, 0.531, 7.378], [9.189, 1.194, 15.576], [2.419, 3.572, 11.233], [0.072, 7.45, 7.677], [1.223, 1.496, 5.228], [10.15, 6.334, 9.821], [10.21, 0.873, 12.434], [8.544, 4.627, 5.197], [2.507, 8.729, 9.87], [0.797, 4.043, 5.221], [0.835, 3.693, 11.248], [3.434, 2.932, 5.513], [5.732, 7.496, 10.83], [5.918, 7.465, 6.99], [4.088, 4.281, 7.612], [10.306, 6.548, 5.219], [0.938, 4.177, 14.241], [8.363, 1.619, 7.563], [0.286, 5.98, 8.357], [9.765, 0.984, 9.769], [2.669, 10.062, 6.063], [5.811, 7.503, 12.436], [9.507, 0.617, 8.185], [7.537, 9.067, 8.818], [5.611, 6.534, 8.283], [2.092, 7.518, 6.049], [8.942, 9.605, 8.29], [4.738, 3.371, 6.415], [7.798, 0.88, 11.526], [6.635, 10.111, 9.648], [7.131, 2.637, 7.953], [1.788, 3.089, 7.475], [4.353, 6.936, 12.904], [5.706, 2.26, 7.186], [6.842, 6.506, 6.053], [1.807, 7.219, 12.722], [3.042, 10.15, 10.5], [9.347, 0.301, 11.203], [6.672, 4.83, 16.503], [2.881, 2.113, 11.88], [6.76, 6.005, 15.431], [3.182, 7.373, 10.513], [3.014, 3.542, 9.752], [0.964, 8.534, 10.318], [9.453, 10.085, 15.32], [10.12, 7.744, 10.778], [1.808, 2.898, 5.837], [3.081, 8.616, 6.697], [1.822, 0.07, 20.121], [2.017, 9.024, 23.799], [1.134, 8.984, 17.659], [5.517, 9.022, 23.795], [3.732, 10.339, 17.974], [0.068, 5.256, 19.242], [5.168, 7.802, 19.076], [3.768, 2.624, 23.361], [10.208, 7.263, 18.867], [3.802, 1.096, 19.614], [9.362, 10.469, 20.131], [0.232, 1.155, 17.771], [3.77, 4.094, 21.97], [7.269, 4.093, 21.979], [4.792, 2.252, 16.689], [2.026, 6.581, 23.743], [9.298, 6.878, 15.097], [0.267, 4.097, 21.982], [7.267, 2.62, 23.365], [3.387, 6.691, 17.583], [5.539, 0.044, 20.177], [9.017, 6.58, 23.75], [3.648, 6.459, 19.636], [0.733, 8.816, 19.639], [5.897, 8.59, 16.05], [7.663, 8.389, 19.115], [1.941, 5.266, 20.04], [2.021, 3.773, 23.791], [7.271, 1.368, 21.779], [7.493, 7.788, 14.867], [3.776, 6.622, 21.785], [0.26, 1.371, 21.784], [7.114, 6.702, 12.976], [5.52, 5.211, 22.267], [0.265, 9.342, 21.985], [7.27, 6.62, 21.788], [7.667, 3.503, 16.323], [3.766, 9.342, 21.978], [9.015, 3.771, 23.799], [8.938, 2.244, 17.315], [0.539, 1.743, 19.686], [3.769, 7.873, 23.371], [4.365, 8.436, 17.385], [0.267, 7.876, 23.378], [9.017, 5.212, 22.274], [2.279, 2.478, 19.441], [5.519, 1.328, 23.731], [7.268, 7.872, 23.375], [3.766, 1.367, 21.779], [8.794, 5.47, 20.166], [7.27, 9.34, 21.98], [5.519, 6.578, 23.744], [10.493, 7.448, 16.793], [0.266, 2.624, 23.369], [7.646, 1.043, 18.049], [5.518, 10.456, 22.262], [0.269, 6.623, 21.793], [9.015, 9.024, 23.803], [2.016, 10.46, 22.268], [5.515, 3.77, 23.791], [7.064, 6.536, 19.586], [4.96, 2.281, 18.611], [6.077, 8.852, 13.284], [5.136, 4.174, 16.349], [2.016, 1.332, 23.735], [9.016, 10.46, 22.268], [7.433, 10.24, 19.517], [2.02, 5.213, 22.269], [9.847, 3.263, 18.94], [9.014, 1.329, 23.742], [9.237, 9.153, 11.062], [5.402, 5.47, 20.181], [0.264, 6.061, 13.848], [9.082, 8.993, 16.49], [8.254, 5.327, 11.835], [7.555, 1.76, 13.875], [0.336, 5.424, 17.282], [3.258, 9.338, 15.645], [2.368, 7.96, 19.989], [1.888, 0.282, 16.744], [8.403, 9.634, 14.179], [9.74, 6.857, 12.13], [1.421, 7.112, 15.348], [3.402, 10.269, 13.058], [2.45, 4.805, 16.171], [1.999, 8.782, 14.111], [4.932, 9.958, 14.573], [0.064, 2.847, 12.93], [7.037, 5.495, 17.924], [2.898, 2.111, 16.292], [5.669, 1.21, 15.218]]}, "structure_after_r2SCAN": {"cell_angstrom": [10.5, 10.5, 29.0], "elements": "O Si O Si O O Si Si O Si O Si O O O O Si O O O O Si Si O O O Si O O O O O Si O O O O Si O O O O Si O O Si Si Si O O O Si O O Si O O O O O O Si Si O O O O O Si Si Si Si O O O O O Hf O Hf O Hf O O O O Hf O O O Hf O O O Hf Hf O O O O O Hf O O O Hf O O O O O Hf Hf Hf Hf Hf Hf O O Hf O O O O Hf Hf O Hf O O Hf O Hf O O O O Hf Hf Hf O O O O In O In Sr O O O In O O O O Sr In In In O O O", "tags": "1100011110000011101010000110011010101000100101000000110010011111111111001212111211112212122112111112212212221221121221222122121222221111221212111111111111111111111", "positions_angstrom": [[0.651, 10.021, 15.03], [6.575, 0.994, 10.482], [5.775, 4.204, 5.458], [0.482, 7.724, 6.101], [7.397, 4.171, 7.468], [3.121, 4.956, 11.864], [3.633, 0.636, 11.688], [3.143, 6.576, 11.94], [8.748, 3.718, 12.907], [7.151, 4.893, 6.021], [1.87, 5.605, 8.337], [2.647, 4.184, 8.347], [4.549, 8.046, 6.359], [10.038, 4.964, 7.333], [6.802, 2.298, 9.532], [7.02, 5.211, 10.258], [6.496, 6.596, 9.674], [0.224, 9.252, 5.557], [7.79, 7.586, 9.417], [6.677, 8.81, 7.472], [5.212, 1.021, 11.365], [1.114, 0.074, 6.01], [10.056, 5.0, 5.702], [2.691, 8.866, 8.262], [0.391, 0.531, 7.378], [9.259, 1.182, 15.604], [2.465, 3.576, 11.238], [0.072, 7.45, 7.677], [1.223, 1.496, 5.228], [10.16, 6.344, 9.823], [10.258, 0.88, 12.414], [8.544, 4.627, 5.197], [2.54, 8.732, 9.879], [0.797, 4.043, 5.221], [0.883, 3.714, 11.265], [3.434, 2.932, 5.513], [5.772, 7.483, 10.841], [5.918, 7.465, 6.99], [4.088, 4.281, 7.612], [10.306, 6.548, 5.219], [1.016, 4.16, 14.249], [8.363, 1.619, 7.563], [0.286, 5.98, 8.357], [9.774, 0.989, 9.761], [2.669, 10.062, 6.063], [5.865, 7.49, 12.45], [9.507, 0.617, 8.185], [7.537, 9.067, 8.818], [5.611, 6.534, 8.283], [2.092, 7.518, 6.049], [8.942, 9.605, 8.29], [4.738, 3.371, 6.415], [7.828, 0.886, 11.531], [6.653, 10.118, 9.649], [7.131, 2.637, 7.953], [1.788, 3.089, 7.475], [4.405, 6.926, 12.909], [5.706, 2.26, 7.186], [6.842, 6.506, 6.053], [1.86, 7.2, 12.732], [3.077, 10.154, 10.502], [9.372, 0.307, 11.203], [6.768, 4.825, 16.535], [2.922, 2.114, 11.884], [6.838, 6.004, 15.457], [3.227, 7.383, 10.517], [3.023, 3.532, 9.741], [1.0, 8.532, 10.325], [9.518, 10.074, 15.333], [10.158, 7.751, 10.797], [1.808, 2.898, 5.837], [3.081, 8.616, 6.697], [1.891, 0.055, 20.145], [2.096, 9.023, 23.835], [1.197, 8.978, 17.69], [5.596, 9.021, 23.831], [3.796, 10.318, 18.002], [0.149, 5.252, 19.271], [5.241, 7.806, 19.095], [3.847, 2.624, 23.397], [10.282, 7.253, 18.891], [3.878, 1.075, 19.65], [9.453, 10.464, 20.165], [0.311, 1.148, 17.8], [3.849, 4.093, 22.006], [7.348, 4.092, 22.015], [4.876, 2.251, 16.713], [2.105, 6.58, 23.78], [9.371, 6.868, 15.118], [0.346, 4.096, 22.019], [7.346, 2.619, 23.402], [3.455, 6.693, 17.61], [5.611, 0.041, 20.213], [9.096, 6.579, 23.787], [3.725, 6.469, 19.677], [0.784, 8.804, 19.694], [5.979, 8.591, 16.064], [7.74, 8.39, 19.184], [2.025, 5.266, 20.064], [2.1, 3.772, 23.827], [7.35, 1.367, 21.816], [7.567, 7.781, 14.885], [3.854, 6.622, 21.821], [0.338, 1.37, 21.821], [7.161, 6.673, 12.979], [5.599, 5.211, 22.303], [0.344, 9.342, 22.021], [7.349, 6.62, 21.824], [7.766, 3.505, 16.342], [3.845, 9.341, 22.014], [9.094, 3.771, 23.835], [9.02, 2.227, 17.355], [0.611, 1.733, 19.726], [3.848, 7.873, 23.408], [4.448, 8.423, 17.409], [0.346, 7.875, 23.415], [9.096, 5.212, 22.311], [2.352, 2.46, 19.488], [5.597, 1.328, 23.767], [7.346, 7.872, 23.411], [3.845, 1.367, 21.815], [8.878, 5.463, 20.199], [7.348, 9.339, 22.017], [5.598, 6.577, 23.781], [10.579, 7.446, 16.829], [0.345, 2.624, 23.405], [7.728, 1.033, 18.089], [5.597, 10.455, 22.298], [0.348, 6.622, 21.829], [9.094, 9.023, 23.839], [2.095, 10.459, 22.304], [5.594, 3.77, 23.828], [7.152, 6.524, 19.631], [5.03, 2.254, 18.63], [6.128, 8.84, 13.288], [5.231, 4.172, 16.393], [2.094, 1.332, 23.772], [9.094, 10.459, 22.305], [7.511, 10.242, 19.577], [2.099, 5.212, 22.305], [9.934, 3.257, 18.964], [9.092, 1.329, 23.778], [9.267, 9.16, 11.052], [5.483, 5.478, 20.212], [0.319, 6.042, 13.882], [9.143, 8.976, 16.496], [8.311, 5.331, 11.817], [7.631, 1.79, 13.915], [0.435, 5.422, 17.308], [3.334, 9.327, 15.657], [2.426, 7.958, 20.024], [1.964, 0.272, 16.78], [8.473, 9.637, 14.181], [9.794, 6.87, 12.145], [1.496, 7.096, 15.363], [3.469, 10.271, 13.065], [2.541, 4.805, 16.206], [2.067, 8.76, 14.14], [5.008, 9.954, 14.598], [0.138, 2.838, 12.946], [7.137, 5.507, 17.946], [2.985, 2.104, 16.316], [5.748, 1.213, 15.23]]}, "run_times": ["melt and quench of 2 cells with the learned potential PET-MAD, 64 runs (163 atoms): 2,027 to 4,912 s each on 4 vCPUs (AMD EPYC, Intel Xeon).", "r²SCAN relaxation, 127 runs (163 atoms): 136 to 1,043 s each on 16 vCPUs (AMD EPYC, Intel Xeon).", "HSE06 single point, 4 runs (163 atoms): 420 to 833 s each on 16 vCPUs (AMD EPYC, Intel Xeon)."]}